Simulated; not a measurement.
{"formula": "C6H8N10S2Zn", "space_group": "P-1", "property": "electric field gradients and quadrupole couplings", "method": {"name": "r²SCAN+rVV10", "program": "dft", "known_error": "In our tests on 74 crystals, 83 quadrupole couplings of various elements lay typically 10% from the measured ones, and within 25% four times in five, though small ones can be far off."}, "notes": ["The gradients are for atoms at rest. Vzz is the tensor's principal value of largest size. A coupling is the size of eQVzz/h, for the isotope's tabulated quadrupole moment Q (Stone, IAEA, INDC(NDS)-0833, 2021). A site's number counts its element's sites in the structure's order.", "Our tests had no ²H, and no ¹⁴N in a molecule. Where water or a CH₃, NH₃ or NH₄ group turns, a measured coupling is an average, and can be far smaller.", "The remaining notes are on the crystal's structure and ground state.", "r²SCAN makes azides too stable beside N₂. So an azide can seem stable though the real one would release energy by giving off N₂.", "In a crystal of molecules, the gap in r²SCAN+rVV10 was typically 35 to 45% narrower than by G₀W₀ in our tests."], "caution": "Some of these results are doubtful; see the notes after them.", "structure": {"cell": {"a": 7.843, "b": 8.174, "c": 9.951, "alpha": 95.28, "beta": 99.31, "gamma": 98.97}, "sites": [["Zn", "2i", 0.2174, 0.2946, 0.2818], ["C", "2i", 0.0904, 0.6979, 0.9326], ["C", "2i", 0.1051, 0.9472, 0.8547], ["C", "2i", 0.1665, 0.6224, 0.4053], ["C", "2i", 0.1978, 0.7415, 0.5139], ["C", "2i", 0.2349, 0.7771, 0.0209], ["C", "2i", 0.2889, 0.4765, 0.5631], ["N", "2i", 0.0152, 0.7926, 0.8395], ["N", "2i", 0.0678, 0.0627, 0.7733], ["N", "2i", 0.2168, 0.4723, 0.4319], ["N", "2i", 0.2894, 0.1002, 0.3645], ["N", "2i", 0.3152, 0.3596, 0.9234], ["N", "2i", 0.3293, 0.3898, 0.0409], ["N", "2i", 0.346, 0.3485, 0.6186], ["N", "2i", 0.3468, 0.4264, 0.1615], ["N", "2i", 0.3989, 0.0234, 0.334], ["N", "2i", 0.4973, 0.0532, 0.6921], ["H", "2i", 0.0515, 0.9604, 0.2893], ["H", "2i", 0.0338, 0.5676, 0.9257], ["H", "2i", 0.1369, 0.1802, 0.7981], ["H", "2i", 0.1086, 0.6358, 0.3013], ["H", "2i", 0.175, 0.8685, 0.5186], ["H", "2i", 0.318, 0.7288, 0.0995], ["H", "2i", 0.3485, 0.2425, 0.5578], ["H", "2i", 0.4116, 0.3653, 0.7163], ["S", "2i", 0.2974, 0.6671, 0.6585], ["S", "2i", 0.2834, 0.9821, 0.9884]], "relaxed_in": "r²SCAN+rVV10", "starting_structure": "a measured one from the Crystallography Open Database"}, "values": {"sites": {"Zn": {"Vzz_1e21_V_per_m2": 2.9, "asymmetry": 0.7, "isotope": "67Zn", "quadrupole_coupling_size_MHz": 8.56, "highest_NQR_line_MHz": 2.38}, "C1": {"Vzz_1e21_V_per_m2": -2.15, "asymmetry": 0.12}, "C2": {"Vzz_1e21_V_per_m2": 1.41, "asymmetry": 0.84}, "C3": {"Vzz_1e21_V_per_m2": -2.11, "asymmetry": 0.11}, "C4": {"Vzz_1e21_V_per_m2": -2.01, "asymmetry": 0.97}, "C5": {"Vzz_1e21_V_per_m2": -2.21, "asymmetry": 0.82}, "C6": {"Vzz_1e21_V_per_m2": 1.42, "asymmetry": 0.88}, "N1": {"Vzz_1e21_V_per_m2": 4.88, "asymmetry": 0.3, "Vzz_axis": "at 31° to its shortest bond (to C)", "isotope": "14N", "quadrupole_coupling_size_MHz": 2.41, "highest_NQR_line_MHz": 1.99}, "N2": {"Vzz_1e21_V_per_m2": -8.15, "asymmetry": 0.37, "Vzz_axis": "at 83° to the line to its nearest atom, an H", "isotope": "14N", "quadrupole_coupling_size_MHz": 4.03, "highest_NQR_line_MHz": 3.4}, "N3": {"Vzz_1e21_V_per_m2": 5.01, "asymmetry": 0.16, "Vzz_axis": "at 31° to its shortest bond (to C)", "isotope": "14N", "quadrupole_coupling_size_MHz": 2.47, "highest_NQR_line_MHz": 1.96}, "N4": {"Vzz_1e21_V_per_m2": 7.1, "asymmetry": 0.14, "Vzz_axis": "towards a neighbouring N", "isotope": "14N", "quadrupole_coupling_size_MHz": 3.51, "highest_NQR_line_MHz": 2.76}, "N5": {"Vzz_1e21_V_per_m2": -2.14, "asymmetry": 0.99, "isotope": "14N", "quadrupole_coupling_size_MHz": 1.06, "highest_NQR_line_MHz": 1.06}, "N6": {"Vzz_1e21_V_per_m2": -1.17, "asymmetry": 0.42, "Vzz_axis": "along c (towards a neighbouring N)", "isotope": "14N", "quadrupole_coupling_size_MHz": 0.577, "highest_NQR_line_MHz": 0.494}, "N7": {"Vzz_1e21_V_per_m2": -8.0, "asymmetry": 0.36, "Vzz_axis": "at 85° to the line to its nearest atom, an H", "isotope": "14N", "quadrupole_coupling_size_MHz": 3.96, "highest_NQR_line_MHz": 3.33}, "N8": {"Vzz_1e21_V_per_m2": 6.12, "asymmetry": 0.15, "Vzz_axis": "towards a neighbouring N", "isotope": "14N", "quadrupole_coupling_size_MHz": 3.03, "highest_NQR_line_MHz": 2.38}, "N9": {"Vzz_1e21_V_per_m2": -1.1, "asymmetry": 0.31, "Vzz_axis": "at 14° to its shortest bond (to N)", "isotope": "14N", "quadrupole_coupling_size_MHz": 0.545, "highest_NQR_line_MHz": 0.451}, "N10": {"Vzz_1e21_V_per_m2": -1.46, "asymmetry": 0.31, "Vzz_axis": "at 89° to its shortest bond (to N)", "isotope": "14N", "quadrupole_coupling_size_MHz": 0.721, "highest_NQR_line_MHz": 0.597}, "H1": {"Vzz_1e21_V_per_m2": 3.29, "asymmetry": 0.19, "isotope": "2H", "quadrupole_coupling_size_MHz": 0.227, "highest_NQR_line_MHz": 0.181}, "H2": {"Vzz_1e21_V_per_m2": 2.94, "asymmetry": 0.1, "isotope": "2H", "quadrupole_coupling_size_MHz": 0.203, "highest_NQR_line_MHz": 0.158}, "H3": {"Vzz_1e21_V_per_m2": 3.37, "asymmetry": 0.19, "isotope": "2H", "quadrupole_coupling_size_MHz": 0.233, "highest_NQR_line_MHz": 0.186}, "H4": {"Vzz_1e21_V_per_m2": 2.92, "asymmetry": 0.11, "isotope": "2H", "quadrupole_coupling_size_MHz": 0.201, "highest_NQR_line_MHz": 0.156}, "H5": {"Vzz_1e21_V_per_m2": 2.96, "asymmetry": 0.1, "isotope": "2H", "quadrupole_coupling_size_MHz": 0.204, "highest_NQR_line_MHz": 0.158}, "H6": {"Vzz_1e21_V_per_m2": 2.92, "asymmetry": 0.08, "isotope": "2H", "quadrupole_coupling_size_MHz": 0.202, "highest_NQR_line_MHz": 0.155}, "H7": {"Vzz_1e21_V_per_m2": 3.37, "asymmetry": 0.17, "isotope": "2H", "quadrupole_coupling_size_MHz": 0.233, "highest_NQR_line_MHz": 0.185}, "H8": {"Vzz_1e21_V_per_m2": 3.53, "asymmetry": 0.19, "isotope": "2H", "quadrupole_coupling_size_MHz": 0.244, "highest_NQR_line_MHz": 0.194}, "S1": {"Vzz_1e21_V_per_m2": 18.0, "asymmetry": 0.77, "isotope": "33S", "quadrupole_coupling_size_MHz": 30.3, "highest_NQR_line_MHz": 16.6}, "S2": {"Vzz_1e21_V_per_m2": 17.9, "asymmetry": 0.73, "isotope": "33S", "quadrupole_coupling_size_MHz": 30.0, "highest_NQR_line_MHz": 16.3}}}, "ground_state": {"method": "r²SCAN+rVV10", "program": "dft", "energy_above_hull_meV_per_atom": 295, "magnetic_order": "none"}, "notes_on_the_results": {"notes": ["By Löwdin's projections, N2's p orbital along the axis of Vzz holds 1.67 electrons, and the two across it 1.28 each on average; N4's p orbital along the axis of Vzz holds 1.17 electrons, and the two across it 1.46 each on average; N7's p orbital along the axis of Vzz holds 1.66 electrons, and the two across it 1.28 each on average. These counts move charge from anions to cations, so they compare only between sites with like neighbours, and to about 0.03 electron. In our tests such counts followed large changes of a gradient, but not always those of about 10%.", "Where the asymmetry is near 1, Vzz's sign and axis say little.", "The remaining notes are on the crystal's structure and ground state.", "Its volume ends 7% smaller than in the measured structure from which it began. The calculation leaves out thermal and zero-point expansion."]}, "run_times": {"this_property": ["r²SCAN+rVV10 single point with electric field gradients (54 atoms, 72 k-points): 39 s on 16 vCPUs (Intel Xeon).", "r²SCAN+rVV10 single point (54 atoms, 72 k-points): 35 s on 16 vCPUs (AMD EPYC).", "Together these used 20 vCPU-minutes."]}}